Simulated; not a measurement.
{"formula": "LiAgZrF6", "space_group": "P-31c", "property": "orbital make-up of the electronic states", "method": {"name": "r²SCAN, with Löwdin's projections of the states", "program": "our DFT code", "known_error": "In our tests on 61 crystals, our DFT code and VASP agreed within 0.05 eV on a centre and 1 point on a share nine times in ten, but another choice of orbitals often changes a share by 10 to 60% of itself, and typically moves a centre by 0.1 eV, or by 0.3 for an early metal's d and 0.7 for a metal's p."}, "notes": ["Our DFT code projects the states on free atoms' orbitals, made orthogonal by Löwdin's method, and our own script averages over energy, so counts and shares are approximate.", "A shell's centre is the mean energy of the middle 80% of its filled states, over all its element's atoms, and its marks are the means around their 10% and 90% points. Its count includes its share of the bonds, so a formally empty shell has one too.", "What a shell has below the lowest energy that is counted, as in the 2s bands of N, O and F, is left out, so its count can be short.", "Energies are from the valence-band top, and states are counted down to −12 eV. A shell may have gaps between its marks, so its centre is a mean and needn't be a level. Weight in a distant band can pull a mark far out, and the centre too.", "The shares of the highest filled and the lowest empty state are means over any states that are degenerate with them. Those within 0.3 eV can differ, since a flatter band nearby can outweigh that state.", "The remaining notes are on the crystal's structure and ground state.", "r²SCAN puts Cu's and Ag's filled d levels too high, so such a compound's gap is typically 1 to 2 eV too narrow, and can close."], "caution": "Some of these results are doubtful; see the notes after them.", "structure": {"cell": {"a": 5.375, "c": 10.222}, "sites": [["Li", "2c", "1/3", "2/3", 0.25], ["Ag", "2b", 0, 0, 0], ["Zr", "2d", "2/3", "1/3", 0.25], ["F", "12i", 0.0018, 0.3712, 0.6426]], "relaxed_in": "r²SCAN", "starting_structure": "a calculated one from the Alexandria database"}, "values": {"filled_shells": {"Ag 4d": {"electrons_per_atom": 10.0, "centre_eV": -0.53, "lower_mark_eV": -1.7, "upper_mark_eV": -0.1}, "Zr 4d": {"electrons_per_atom": 1.5, "centre_eV": -5.2, "lower_mark_eV": -5.6, "upper_mark_eV": -4.0}, "F 2p": {"electrons_per_atom": 5.6, "centre_eV": -4.12, "lower_mark_eV": -5.4, "upper_mark_eV": -3.3}}, "shares_within_0.3_eV_of_the_valence_band_top_percent": {"Ag 4d": 87, "F 2p": 11, "Zr 4d": 1, "the rest": 1}, "shares_within_0.3_eV_of_the_conduction_band_bottom_percent": {"F 2p": 4, "Zr 4d": 3, "the rest": 94}, "shares_of_the_highest_filled_state_percent": {"Ag 4d": 84, "F 2p": 15, "the rest": 1}, "shares_of_the_lowest_empty_state_percent": {"F 2p": 2, "the rest": 97}}, "ground_state": {"method": "r²SCAN", "program": "our DFT code", "energy_above_hull_meV_per_atom": 57, "magnetic_order": "none"}, "notes_on_the_results": {"notes": ["The rest of the states lies in shells that aren't named, such as most elements' outer s, or in no orbital, as between the atoms. At the conduction-band bottom it is so large that the named shells are a poor description. Most metals' empty p shells aren't projected on, so their neighbours' counts and shares take in part of that weight."]}, "run_times": {"this_property": ["Our DFT code, r²SCAN single point with density of states (18 atoms, 108 k-points, 864-point k-mesh for the density of states): 28 s on 16 vCPUs (Intel Xeon)."]}}